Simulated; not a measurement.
{"material": "amorphous Hf₇₀Al₃₀ oxynitride with 32% N", "nominal_atomic_percent": {"Al": 11.56, "Hf": 26.98, "N": 19.67, "O": 41.79}, "how_its_cells_were_made": "The learned potential PET-MAD-S 1.6 cooled 6 melts of about 100 atoms (starting temperature 4000 to 4500 K) at 87 to 99 K/ps, with its pressure corrected to DFT's, to 45% of their starting temperature, and then to 300 K in a few ps. VASP, in r²SCAN+rVV10 without spin, then relaxed each glass's atoms and volume at 0 K. Springs kept the hot anions from pairing. So fast a quench leaves more disorder than a real glass has, and the composition may really crystallise or unmix.", "cell": "Number 2 of 6. One cell's values scatter about the glass's.", "atoms_in_the_cell": {"Al": 11, "Hf": 27, "N": 19, "O": 42}, "structure": {"method": "A learned potential's quench, last relaxed in r²SCAN+rVV10 by our DFT code.", "cubic_cell_side_angstrom": 10.651, "positions_angstrom": {"Al": [[6.79, 6.24, 7.96], [9.35, 0.91, 5.68], [2.85, 3.73, 0.64], [1.29, 7.27, 3.37], [9.94, 0.87, 8.63], [2.05, 1.58, 9.41], [8.93, 8.61, 7.88], [0.41, 1.7, 0.93], [9.23, 10.0, 0.81], [2.57, 5.39, 7.16], [0.94, 9.35, 9.53]], "Hf": [[9.44, 6.66, 10.4], [6.41, 8.42, 5.23], [3.21, 1.31, 2.76], [9.38, 3.25, 3.9], [7.92, 3.25, 7.54], [0.95, 8.38, 6.21], [5.63, 3.62, 1.97], [3.61, 9.46, 0.4], [8.58, 2.93, 0.5], [0.54, 10.55, 3.72], [6.04, 1.6, 4.85], [4.73, 3.1, 7.35], [0.39, 3.81, 8.84], [5.3, 1.57, 10.02], [9.93, 5.52, 5.91], [6.42, 10.4, 7.81], [3.8, 8.34, 7.93], [2.34, 1.18, 6.57], [4.67, 6.87, 2.74], [3.76, 9.79, 4.99], [1.76, 6.9, 0.4], [7.76, 5.94, 2.26], [4.92, 5.33, 9.97], [6.63, 8.44, 10.33], [5.92, 10.5, 2.3], [2.54, 4.35, 4.13], [6.68, 5.32, 5.03]], "N": [[1.44, 2.9, 10.54], [0.84, 1.82, 8.04], [9.7, 0.96, 10.53], [5.28, 1.85, 3.04], [5.88, 5.65, 1.24], [6.63, 6.97, 3.66], [5.11, 9.3, 6.64], [2.4, 0.9, 4.54], [2.46, 9.87, 6.84], [5.17, 9.97, 9.5], [6.22, 10.26, 4.27], [8.61, 5.22, 4.24], [2.57, 7.16, 6.86], [4.57, 3.35, 0.16], [9.12, 3.43, 9.17], [5.44, 7.15, 9.08], [6.32, 1.86, 8.24], [4.43, 1.43, 6.13], [2.44, 8.29, 9.67]], "O": [[9.98, 2.69, 1.96], [6.27, 4.56, 8.53], [1.88, 0.04, 10.2], [2.92, 3.38, 2.4], [8.14, 7.11, 8.92], [3.56, 4.67, 8.44], [4.44, 8.01, 4.38], [8.06, 5.36, 6.92], [9.42, 3.44, 6.14], [7.61, 3.72, 2.45], [10.32, 8.61, 10.57], [4.14, 0.72, 0.86], [3.09, 5.47, 0.45], [6.03, 6.64, 6.38], [5.34, 8.6, 1.32], [8.88, 5.02, 0.69], [10.52, 1.63, 4.54], [7.45, 10.04, 1.04], [8.07, 1.73, 4.7], [10.03, 7.39, 7.12], [0.86, 4.87, 7.21], [10.26, 10.01, 5.52], [5.0, 4.8, 3.7], [6.27, 3.48, 5.96], [8.71, 1.11, 7.33], [0.35, 6.91, 4.83], [0.6, 4.25, 4.32], [7.85, 9.56, 9.07], [3.57, 1.84, 8.61], [2.7, 6.16, 3.46], [3.24, 4.14, 6.0], [6.79, 2.07, 0.66], [8.09, 7.52, 0.98], [1.42, 0.82, 2.02], [1.73, 8.86, 4.19], [0.42, 6.85, 1.89], [2.96, 7.93, 1.67], [3.92, 10.08, 2.86], [7.78, 9.08, 6.6], [9.9, 9.96, 2.41], [0.51, 5.75, 9.83], [10.42, 9.74, 8.24]]}}, "density": {"method": "The volume that VASP's r²SCAN+rVV10 gave after the learned potential's quench.", "known_error": "It was 4% from the measured density (root mean square) in 45 oxide glasses and dense films.", "g_per_cm3": 8.32}, "thermal_conductivity": {"method": "Calculated by the harmonic theory of Allen and Feldman, in r²SCAN+rVV10 without spin, by our plane-wave PAW DFT code. That relaxed the cell's atoms again at its volume, to 0.003 eV/Å, and found its force constants by perturbation theory, at 500 eV and Γ. They were interpolated to 4×4×4 wavevectors, with the long-ranged forces of the Born charges. A mode's diffusivity sums its couplings to the others by the heat flux, and we gave that sum's delta function a Gaussian's standard deviation of 1.2 meV, which is four spacings of the lower half of the modes. The modes have Bose–Einstein statistics, and the structure is frozen at every temperature. Anharmonicity, the long free paths of sound waves, any electrons' heat and a film's interfaces are left out.", "known_error": "It usually reads low, and it failed its check on films. For about 55 bulk oxide glasses at room temperature, it gave a median 0.8 of the measured value, and 0.65 to 1.1 for eight in ten. About a quarter of those were measured as diffusivities, which we multiplied by our own heat capacities. For 19 oxide and nitride films the median was 0.8 too, but that range was 0.5 to 1.6, and it predicted the changes between one laboratory's films no better than assuming none. In–Zn and In–Ga–Zn oxides read 0.45 to 0.75, and no oxide of Hf or Zr could be checked. Other temperatures are nearly unchecked, and the cold values can be much lower still, as Si₃N₄'s was at 100 K.", "at_300_k_w_per_m_k": 0.805, "along_x_y_and_z_at_300_k_w_per_m_k": [0.771, 0.785, 0.859], "by_temperature_w_per_m_k": {"100 K": 0.37, "150 K": 0.52, "200 K": 0.642, "250 K": 0.735, "300 K": 0.805, "400 K": 0.895, "500 K": 0.946, "600 K": 0.978}}, "dielectric_response": {"method": "Perturbation theory in r²SCAN+rVV10 by our DFT code, on a shifted 2×2×2 mesh, with the ions' part from the harmonic modes at Γ. One soft mode can dominate that part in a cell.", "known_error": "These weren't themselves checked against measurements. In 356 oxide cells both constants were a median 2% above those of a method in VASP, whose static constant erred by about 25% against measured oxides. That one was 1.6 to 1.8 times too high for five of nine films with much La or Zr, and only 0.4 to 0.6 of the four highest measured constants, those of Nb₂O₅, SrTa₂O₆, LaLuO₃ and a bismuth borate.", "electronic_dielectric_constant": 4.91, "static_dielectric_constant": 19.0, "mean_born_charges_e": {"Al": 2.99, "Hf": 4.76, "N": -3.07, "O": -2.46}}, "run_times": ["r²SCAN+rVV10 relaxation, perturbation theory with a field and Allen–Feldman sums in our DFT code (99 atoms): 695 s on 16 vCPUs (AMD EPYC)."]}